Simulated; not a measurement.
{"material": "amorphous Si₇₃Al₂₇ oxynitride with 21% N", "nominal_atomic_percent": {"Al": 10.05, "N": 13.19, "O": 49.61, "Si": 27.16}, "how_its_cells_were_made": "The learned potential PET-MAD-S 1.6 cooled 6 melts of about 100 atoms (starting temperature 3700 to 4500 K) at 82 to 98 K/ps, with its pressure corrected to DFT's, to 45% of their starting temperature, and then to 300 K in a few ps. VASP, in r²SCAN+rVV10 without spin, then relaxed each glass's atoms and volume at 0 K. Springs kept the hot anions from pairing. So fast a quench leaves more disorder than a real glass has, and the composition may really crystallise or unmix.", "cell": "Number 5 of 6. One cell's values scatter about the glass's.", "atoms_in_the_cell": {"Al": 9, "N": 13, "O": 48, "Si": 27}, "structure": {"method": "A learned potential's quench, last relaxed in r²SCAN+rVV10 by our DFT code.", "cubic_cell_side_angstrom": 10.737, "positions_angstrom": {"Al": [[3.39, 3.33, 5.52], [3.51, 2.03, 1.83], [7.51, 5.58, 5.7], [5.38, 1.82, 8.99], [9.55, 3.72, 7.08], [1.95, 10.54, 2.51], [1.98, 4.55, 7.51], [9.08, 7.78, 3.42], [10.25, 10.32, 4.1]], "N": [[7.98, 6.91, 4.68], [4.09, 9.67, 4.96], [8.16, 10.39, 0.97], [1.31, 7.15, 10.61], [10.48, 2.2, 10.72], [10.71, 10.01, 10.53], [9.69, 8.89, 5.14], [3.71, 1.15, 8.96], [5.37, 2.61, 1.94], [8.93, 0.69, 9.08], [8.89, 3.36, 8.8], [1.33, 10.47, 4.21], [8.76, 5.28, 6.89]], "O": [[0.91, 5.09, 4.14], [7.47, 3.04, 3.71], [0.55, 4.04, 6.6], [2.84, 2.97, 7.34], [10.19, 4.86, 0.06], [6.65, 1.82, 7.88], [3.52, 0.7, 3.08], [9.15, 0.92, 3.9], [4.0, 7.42, 0.81], [1.27, 5.12, 8.91], [3.24, 5.08, 6.24], [1.65, 9.03, 6.4], [7.74, 8.88, 3.14], [10.08, 9.28, 2.55], [7.04, 9.73, 9.19], [9.94, 2.96, 2.41], [4.92, 9.61, 7.59], [9.82, 6.73, 9.08], [1.92, 2.85, 4.76], [1.91, 2.77, 1.87], [6.49, 1.29, 10.42], [2.37, 9.55, 9.66], [5.52, 9.94, 2.37], [2.14, 6.18, 2.24], [5.82, 5.68, 0.06], [0.99, 1.13, 8.51], [2.97, 0.74, 0.73], [4.78, 3.22, 4.53], [6.63, 8.11, 0.91], [10.18, 6.67, 2.63], [4.82, 9.94, 10.28], [0.11, 7.0, 6.75], [5.92, 5.09, 6.19], [3.28, 5.08, 0.06], [5.91, 0.97, 4.16], [6.66, 9.1, 5.73], [4.64, 7.35, 6.46], [8.35, 7.9, 7.27], [1.24, 7.56, 4.36], [7.89, 3.34, 0.58], [2.69, 0.66, 6.45], [4.45, 5.28, 8.41], [8.98, 2.08, 6.66], [9.83, 3.38, 4.81], [0.32, 0.66, 1.94], [5.32, 3.35, 10.06], [1.92, 9.13, 1.5], [5.45, 7.65, 9.32]], "Si": [[9.34, 3.51, 10.39], [1.33, 8.9, 0.01], [0.65, 3.79, 4.96], [4.65, 5.78, 6.82], [5.11, 8.9, 6.13], [5.49, 7.28, 0.18], [2.47, 1.41, 7.84], [3.41, 10.7, 10.13], [0.27, 5.96, 9.87], [7.74, 0.1, 10.11], [5.91, 2.5, 3.62], [9.41, 6.67, 7.51], [8.1, 8.27, 5.69], [6.4, 2.74, 0.59], [9.03, 2.49, 3.7], [9.88, 10.24, 1.29], [4.82, 10.6, 3.69], [0.47, 8.15, 5.68], [4.67, 4.9, 9.97], [5.54, 9.22, 9.01], [10.56, 0.82, 9.64], [6.98, 9.38, 1.89], [0.4, 2.28, 1.54], [0.89, 6.42, 3.26], [2.67, 6.48, 0.76], [8.26, 1.94, 8.08], [2.4, 10.14, 5.44]]}}, "density": {"method": "The volume that VASP's r²SCAN+rVV10 gave after the learned potential's quench.", "known_error": "It was 4% from the measured density (root mean square) in 45 oxide glasses and dense films.", "g_per_cm3": 2.62}, "thermal_conductivity": {"method": "Calculated by the harmonic theory of Allen and Feldman, in r²SCAN+rVV10 without spin, by our plane-wave PAW DFT code. That relaxed the cell's atoms again at its volume, to 0.003 eV/Å, and found its force constants by perturbation theory, at 500 eV and Γ. They were interpolated to 4×4×4 wavevectors, with the long-ranged forces of the Born charges. A mode's diffusivity sums its couplings to the others by the heat flux, and we gave that sum's delta function a Gaussian's standard deviation of 1.6 meV, which is four spacings of the lower half of the modes. The modes have Bose–Einstein statistics, and the structure is frozen at every temperature. Anharmonicity, the long free paths of sound waves, any electrons' heat and a film's interfaces are left out.", "known_error": "It usually reads low, and it failed its check on films. For about 55 bulk oxide glasses at room temperature, it gave a median 0.8 of the measured value, and 0.65 to 1.1 for eight in ten. About a quarter of those were measured as diffusivities, which we multiplied by our own heat capacities. For 19 oxide and nitride films the median was 0.8 too, but that range was 0.5 to 1.6, and it predicted the changes between one laboratory's films no better than assuming none. In–Zn and In–Ga–Zn oxides read 0.45 to 0.75, and no oxide of Hf or Zr could be checked. Other temperatures are nearly unchecked, and the cold values can be much lower still, as Si₃N₄'s was at 100 K.", "at_300_k_w_per_m_k": 1.03, "along_x_y_and_z_at_300_k_w_per_m_k": [1.2, 0.89, 0.995], "by_temperature_w_per_m_k": {"100 K": 0.448, "150 K": 0.666, "200 K": 0.824, "250 K": 0.942, "300 K": 1.03, "400 K": 1.15, "500 K": 1.23, "600 K": 1.27}}, "dielectric_response": {"method": "Perturbation theory in r²SCAN+rVV10 by our DFT code, on a shifted 2×2×2 mesh, with the ions' part from the harmonic modes at Γ. One soft mode can dominate that part in a cell.", "known_error": "These weren't themselves checked against measurements. In 356 oxide cells both constants were a median 2% above those of a method in VASP, whose static constant erred by about 25% against measured oxides. That one was 1.6 to 1.8 times too high for five of nine films with much La or Zr, and only 0.4 to 0.6 of the four highest measured constants, those of Nb₂O₅, SrTa₂O₆, LaLuO₃ and a bismuth borate.", "electronic_dielectric_constant": 2.67, "static_dielectric_constant": 5.57, "mean_born_charges_e": {"Al": 2.67, "N": -2.06, "O": -1.74, "Si": 3.2}}, "run_times": ["r²SCAN+rVV10 relaxation, perturbation theory with a field and Allen–Feldman sums in our DFT code (97 atoms): 354 s on 16 vCPUs (AMD EPYC)."]}